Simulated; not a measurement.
{"material": "amorphous SiO₂/largely crystalline HfO₂ with an oxide layer of 50% Bi and 50% Ca", "family": "dipole layers between amorphous silica and largely crystalline hafnia", "design": {"dopant": "Ca", "codopant": "Bi", "share": 50}, "added_cations_1e14_per_cm2": {"Bi": 3.63, "Ca": 3.63}, "method": "Learned potentials made this structure. NEP89 quenched the two films, and PET-MAD relaxed them, and then, with every mass set to 25 u, melted the middle of the stack at 5000 K, held it at 3200 K for 4.5 ps, cooled it to 1400 K in 9 ps and then to 100 K, and relaxed it. r²SCAN at 500 eV (PAW, Γ point, dipole correction) then relaxed it for up to 12 steps, towards 0.12 eV/Å. Atoms tagged 0 stayed where the potentials put them, and those tagged 2 moved as one body. The undoped stacks' and crystalline oxides' values were calculated beforehand in the DFT code, with the same PAW files. A threshold shift is the vacuum step of a blank, which is the same stack with a layer of HfO₂, less this stack's.", "check_against_measurements": "This method missed its check: for six elements, differences between mean shifts were 0.32 V off, where 0.25 was allowed and predicting no change gives 0.44. That supports a large change's direction, and not its size. The other quantities are unchecked. No measured shift was compared for Bi. No measured shift was compared for Ca.", "limits": "There is no silicon channel, gate metal or fixed charge, and the layer was put at the interface by hand. The potentials have no explicit long-range electrostatics. PET-MAD's energies favour large dipoles more than r²SCAN's do, so it probably exaggerates differences between layers. The slab's free faces can set its gap. The melt's height is fixed by an assumed volume for each oxide, which the added thickness mostly repeats.", "note": "This is one small glass. Its step scatters from glass to glass by 0.6 to 1.2 V, depending on the layer, so only the mean of many is a prediction. A state's shares are as the DFT code divides it among the atoms, and another division would give other shares.", "zero_of_the_shifts": "The blank only adds HfO₂ to HfO₂, which should shift nothing, yet its vacuum step lies 0.26 ± 0.05 V from that of the stack with no layer, for an unknown cause. So the zero of these shifts is unsure by about that much, and those from the blank were mostly more negative than the measured ones.", "threshold_shift_of_all_cells_V": {"mean": -0.897, "standard_error": 0.081, "cells": 127, "mean_from_the_stack_with_no_layer": -0.626}, "r2SCAN": {"vacuum_step_hafnia_less_silica_eV": -0.09, "slab_gap_eV": 2.646, "highest_filled_state_shares": {"Si": 0.0, "O": 0.76, "Hf": 0.04, "Bi": 0.19, "Ca": 0.01}, "lowest_empty_state_shares": {"Si": 0.03, "O": 0.49, "Hf": 0.03, "Bi": 0.44, "Ca": 0.02}, "threshold_shift_V": -2.002, "largest_force_left_eV_per_angstrom": 0.089, "dopants": {"Bi": {"effective_coordination_number": 4.0, "oxygen_bond_angstrom": 2.207, "share_of_its_oxygens_on_Si": 0.25, "share_of_its_oxygens_on_Hf": 0.69}, "Ca": {"effective_coordination_number": 4.11, "oxygen_bond_angstrom": 2.286, "share_of_its_oxygens_on_Si": 0.06, "share_of_its_oxygens_on_Hf": 0.81}}, "Si_O_Si_bridges": 46, "oxygens_on_one_Si": 4, "O_O_bonds": 0}, "structure_from_the_learned_potentials": {"cell_angstrom": [10.5, 10.5, 29.0], "elements": "Si O Si Si Si O O O O Si O O Si O O O O O Si O O Si O O Si Si O Si O Si O O O O Si O O Si O Si O O O Si Si O Si Si Si O Si O O O Si O O O O O O O O Si O O O O O Si O O O Hf Hf Hf Hf Hf Hf O Hf O Hf O O O O O Hf Hf O O O O Hf O O O Hf O O O O O Hf O O O O Hf Hf Hf Hf O O O O O O O O Hf O Hf O O O Hf O O O O Hf O O O O Hf O Hf O O Hf O O O Bi O O O O Ca O Bi O O Ca O Ca Ca Bi Bi", "tags": "111101100011101111100011001001100010010001111001001111000110010000110111121221211111212122211222211112121211212212112211112112211122112222221222111111111111111111", "positions_angstrom": [[9.394, 8.593, 11.692], [8.957, 10.132, 11.782], [6.612, 7.663, 11.777], [2.17, 7.059, 9.348], [8.864, 7.868, 6.291], [10.027, 2.129, 12.028], [1.217, 5.776, 9.621], [5.533, 2.681, 6.628], [7.373, 4.471, 5.988], [2.384, 2.802, 8.844], [3.104, 9.332, 12.695], [9.471, 4.283, 10.224], [5.094, 4.935, 11.721], [10.433, 10.126, 8.519], [4.414, 9.982, 10.419], [8.796, 1.267, 9.745], [9.358, 7.981, 10.174], [3.242, 1.688, 9.619], [8.044, 7.469, 9.34], [9.747, 3.645, 5.339], [7.304, 3.575, 8.432], [9.928, 2.061, 5.719], [6.085, 6.176, 12.168], [0.364, 8.376, 12.37], [4.35, 5.27, 8.748], [6.373, 3.944, 7.139], [2.3, 7.965, 10.669], [0.784, 9.171, 7.507], [3.167, 4.187, 8.629], [2.244, 4.526, 12.927], [0.943, 4.8, 11.966], [6.188, 0.344, 5.61], [8.029, 0.079, 7.455], [1.421, 7.861, 8.192], [0.575, 4.511, 10.422], [2.064, 2.247, 7.38], [4.922, 0.519, 7.962], [5.943, 1.96, 11.808], [10.311, 8.581, 6.37], [8.949, 4.845, 6.121], [3.718, 6.763, 8.828], [2.054, 5.26, 14.341], [8.145, 7.754, 12.45], [8.503, 4.562, 8.966], [4.581, 0.82, 9.502], [1.906, 10.106, 6.824], [2.13, 1.106, 6.247], [8.887, 1.21, 11.371], [5.07, 1.144, 6.462], [5.334, 5.141, 7.48], [4.521, 9.851, 12.036], [5.642, 8.751, 12.467], [5.739, 1.701, 10.226], [7.75, 5.9, 9.447], [7.746, 10.481, 5.849], [3.649, 1.097, 5.664], [9.071, 6.394, 5.616], [5.143, 4.934, 10.114], [5.602, 3.482, 12.253], [9.815, 1.931, 7.348], [0.899, 1.515, 5.249], [5.024, 0.819, 12.61], [9.45, 4.824, 7.678], [9.256, 0.728, 8.287], [8.181, 7.773, 7.776], [7.981, 8.925, 5.409], [3.602, 5.209, 12.263], [7.517, 1.758, 12.113], [8.751, 1.072, 5.132], [1.75, 9.074, 11.7], [6.779, 8.057, 10.207], [1.152, 3.133, 9.803], [3.491, 7.998, 18.642], [7.087, 9.106, 23.439], [5.45, 7.636, 18.234], [8.837, 6.522, 22.34], [5.334, 1.27, 22.337], [1.786, 1.991, 17.927], [5.335, 6.52, 22.341], [5.462, 6.365, 20.123], [7.143, 5.232, 19.774], [5.887, 3.864, 18.962], [6.251, 4.322, 16.736], [5.304, 2.52, 16.56], [1.834, 10.401, 23.808], [8.588, 3.798, 19.78], [0.09, 5.113, 21.861], [1.7, 6.026, 20.077], [0.086, 9.109, 23.44], [1.835, 6.52, 22.344], [0.082, 10.363, 21.856], [0.326, 3.117, 18.942], [2.04, 0.693, 16.303], [3.584, 10.358, 21.853], [0.086, 3.857, 23.442], [7.087, 2.383, 22.05], [1.833, 2.707, 23.865], [1.807, 0.903, 19.958], [0.072, 10.135, 19.712], [5.381, 9.016, 19.872], [1.676, 8.846, 20.106], [8.837, 7.958, 23.867], [0.199, 5.854, 17.968], [5.335, 10.399, 23.81], [7.106, 10.151, 19.715], [0.087, 7.639, 22.05], [6.783, 4.937, 14.994], [7.084, 1.17, 18.362], [8.834, 10.399, 23.814], [3.495, 9.826, 19.825], [8.837, 1.271, 22.339], [3.586, 9.106, 23.438], [8.839, 2.277, 18.49], [1.835, 7.96, 23.868], [5.322, 1.038, 20.298], [3.861, 0.405, 18.156], [7.088, 10.356, 21.854], [3.585, 7.633, 22.052], [8.895, 6.271, 20.199], [8.843, 9.074, 19.756], [1.314, 0.028, 11.26], [5.103, 2.033, 18.544], [0.085, 2.391, 22.047], [0.872, 5.163, 16.03], [8.082, 3.368, 16.971], [7.086, 7.633, 22.051], [8.832, 5.149, 23.811], [1.615, 7.417, 18.534], [8.921, 1.055, 20.224], [1.406, 3.405, 16.556], [5.336, 2.707, 23.864], [3.582, 5.106, 21.858], [10.415, 4.886, 19.761], [3.315, 2.992, 18.708], [7.083, 5.107, 21.856], [3.585, 2.384, 22.05], [5.334, 5.148, 23.814], [3.584, 3.855, 23.441], [8.837, 2.708, 23.867], [1.833, 1.272, 22.336], [0.348, 8.86, 18.001], [5.336, 7.958, 23.864], [7.086, 3.855, 23.439], [1.835, 5.15, 23.821], [2.084, 6.859, 16.529], [2.441, 2.935, 12.998], [0.079, 10.232, 15.922], [6.969, 8.917, 17.992], [8.93, 8.35, 15.774], [4.622, 5.724, 17.148], [10.258, 0.842, 17.867], [3.752, 4.959, 19.557], [9.734, 5.118, 15.016], [1.096, 1.314, 13.158], [9.893, 1.409, 14.781], [7.015, 6.112, 17.912], [8.591, 3.231, 14.715], [4.816, 8.432, 16.344], [4.202, 0.178, 15.998], [8.229, 6.644, 14.571], [8.798, 7.739, 17.799], [3.916, 6.753, 15.438]]}, "structure_after_r2SCAN": {"cell_angstrom": [10.5, 10.5, 29.0], "elements": "Si O Si Si Si O O O O Si O O Si O O O O O Si O O Si O O Si Si O Si O Si O O O O Si O O Si O Si O O O Si Si O Si Si Si O Si O O O Si O O O O O O O O Si O O O O O Si O O O Hf Hf Hf Hf Hf Hf O Hf O Hf O O O O O Hf Hf O O O O Hf O O O Hf O O O O O Hf O O O O Hf Hf Hf Hf O O O O O O O O Hf O Hf O O O Hf O O O O Hf O O O O Hf O Hf O O Hf O O O Bi O O O O Ca O Bi O O Ca O Ca Ca Bi Bi", "tags": "111101100011101111100011001001100010010001111001001111000110010000110111121221211111212122211222211112121211212212112211112112211122112222221222111111111111111111", "positions_angstrom": [[9.402, 8.521, 11.699], [8.926, 10.046, 11.732], [6.639, 7.62, 11.782], [2.163, 7.034, 9.332], [8.864, 7.868, 6.291], [10.03, 2.012, 12.12], [1.194, 5.758, 9.561], [5.533, 2.681, 6.628], [7.373, 4.471, 5.988], [2.384, 2.802, 8.844], [3.12, 9.269, 12.685], [9.452, 4.274, 10.232], [5.122, 4.898, 11.678], [10.433, 10.126, 8.519], [4.387, 9.948, 10.391], [8.82, 1.258, 9.756], [9.391, 7.924, 10.168], [3.241, 1.683, 9.616], [8.059, 7.454, 9.341], [9.747, 3.645, 5.339], [7.304, 3.575, 8.432], [9.928, 2.061, 5.719], [6.121, 6.124, 12.165], [0.371, 8.307, 12.387], [4.35, 5.27, 8.748], [6.373, 3.944, 7.139], [2.288, 7.916, 10.668], [0.784, 9.171, 7.507], [3.167, 4.187, 8.629], [2.307, 4.363, 12.754], [0.965, 4.79, 11.907], [6.188, 0.344, 5.61], [8.029, 0.079, 7.455], [1.421, 7.861, 8.192], [0.563, 4.499, 10.381], [2.064, 2.247, 7.38], [4.922, 0.519, 7.962], [5.951, 1.912, 11.796], [10.311, 8.581, 6.37], [8.949, 4.845, 6.121], [3.718, 6.763, 8.828], [2.144, 4.843, 14.264], [8.17, 7.664, 12.436], [8.5, 4.555, 8.965], [4.574, 0.806, 9.503], [1.906, 10.106, 6.824], [2.13, 1.106, 6.247], [8.908, 1.136, 11.387], [5.07, 1.144, 6.462], [5.334, 5.141, 7.48], [4.526, 9.805, 12.005], [5.649, 8.711, 12.438], [5.76, 1.651, 10.21], [7.746, 5.891, 9.432], [7.746, 10.481, 5.849], [3.649, 1.097, 5.664], [9.071, 6.394, 5.616], [5.192, 4.927, 10.075], [5.612, 3.44, 12.189], [9.815, 1.931, 7.348], [0.899, 1.515, 5.249], [5.034, 0.764, 12.578], [9.45, 4.824, 7.678], [9.256, 0.728, 8.287], [8.181, 7.773, 7.776], [7.981, 8.925, 5.409], [3.618, 5.198, 12.163], [7.523, 1.683, 12.119], [8.751, 1.072, 5.132], [1.751, 9.0, 11.72], [6.8, 8.043, 10.213], [1.108, 3.122, 9.739], [3.583, 7.388, 18.516], [7.178, 8.465, 23.28], [5.552, 7.035, 18.115], [8.928, 5.881, 22.181], [5.426, 0.629, 22.178], [1.89, 1.389, 17.769], [5.426, 5.878, 22.182], [5.561, 5.747, 19.961], [7.238, 4.604, 19.624], [5.975, 3.245, 18.798], [6.343, 3.721, 16.573], [5.398, 1.911, 16.391], [1.925, 9.76, 23.649], [8.683, 3.169, 19.609], [0.181, 4.472, 21.701], [1.79, 5.4, 19.928], [0.178, 8.468, 23.28], [1.926, 5.879, 22.185], [0.174, 9.721, 21.696], [0.428, 2.501, 18.756], [2.114, 0.1, 16.064], [3.675, 9.716, 21.694], [0.177, 3.215, 23.282], [7.178, 1.742, 21.89], [1.925, 2.066, 23.706], [1.895, 0.287, 19.775], [0.151, 9.513, 19.556], [5.482, 8.406, 19.71], [1.76, 8.236, 19.965], [8.928, 7.316, 23.707], [0.29, 5.22, 17.82], [5.426, 9.758, 23.651], [7.217, 9.529, 19.558], [0.178, 6.998, 21.89], [6.874, 4.319, 14.817], [7.175, 0.55, 18.197], [8.925, 9.758, 23.655], [3.583, 9.226, 19.666], [8.928, 0.63, 22.18], [3.677, 8.465, 23.279], [8.926, 1.659, 18.324], [1.927, 7.319, 23.709], [5.389, 0.408, 20.12], [3.902, -0.178, 17.978], [7.179, 9.715, 21.695], [3.676, 6.991, 21.893], [8.989, 5.633, 20.037], [8.94, 8.453, 19.635], [1.309, -0.038, 11.299], [5.201, 1.421, 18.378], [0.176, 1.749, 21.887], [0.937, 4.576, 15.916], [8.164, 2.774, 16.816], [7.178, 6.992, 21.891], [8.924, 4.507, 23.652], [1.703, 6.818, 18.415], [9.014, 0.442, 20.05], [1.535, 2.812, 16.347], [5.427, 2.066, 23.704], [3.673, 4.464, 21.699], [10.501, 4.259, 19.615], [3.407, 2.39, 18.538], [7.174, 4.466, 21.696], [3.676, 1.742, 21.891], [5.425, 4.507, 23.654], [3.676, 3.214, 23.282], [8.928, 2.066, 23.708], [1.924, 0.631, 22.176], [0.436, 8.255, 17.835], [5.427, 7.317, 23.705], [7.177, 3.213, 23.28], [1.927, 4.508, 23.661], [2.169, 6.277, 16.428], [2.543, 2.801, 12.548], [0.191, 9.63, 15.772], [7.089, 8.298, 17.832], [8.982, 7.593, 15.564], [4.715, 5.125, 17.006], [10.356, 0.235, 17.683], [3.844, 4.346, 19.41], [9.854, 4.457, 14.818], [1.212, 1.211, 13.166], [9.961, 0.786, 14.637], [7.114, 5.484, 17.757], [8.642, 2.61, 14.556], [4.897, 7.872, 16.239], [4.297, -0.427, 15.852], [8.338, 5.979, 14.279], [8.885, 7.094, 17.6], [3.996, 6.197, 15.344]]}, "run_times": ["melt and quench of 2 cells with the learned potential PET-MAD, 64 runs (162 atoms): 3,067 to 6,773 s each on 4 vCPUs (AMD EPYC, Intel Xeon).", "r²SCAN relaxation, 128 runs (162 atoms): 112 to 903 s each on 16 vCPUs (AMD EPYC, Intel Xeon).", "HSE06 single point, 4 runs (162 atoms): 463 to 796 s each on 16 vCPUs (AMD EPYC)."]}